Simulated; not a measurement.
{"formula": "BaMgSnSb2", "space_group": "Cmc2_1", "property": "band gap", "method": {"name": "HSE06, without phonons or spin–orbit coupling, but for the values that name the coupling", "program": "dft", "known_error": "In our tests HSE06 closed several narrow gaps, of up to 0.3 eV, and an optical one of 0.75 eV. A zero can also be false where the real crystal has a lower symmetry."}, "values": {"band_gap_eV": 0.0, "band_gap_with_spin_orbit_eV": 0.0}, "structure": {"cell": {"a": 4.845, "b": 18.042, "c": 7.518}, "sites": [["Ba", "4a", 0, 0.186, 0], ["Mg", "4a", 0, 0.4005, 0.1082], ["Sn", "4a", 0, 0.0266, 0.3012], ["Sb", "4a", 0, 0.1722, 0.5026], ["Sb", "4a", 0, 0.4515, 0.4742]], "relaxed_in": "r²SCAN+rVV10", "starting_structure": "a calculated one from the Open Quantum Materials Database"}, "ground_state": {"method": "r²SCAN+rVV10", "program": "dft", "energy_above_hull_meV_per_atom": 78, "band_gap_eV": 0.0, "band_gap_with_spin_orbit_eV": 0.0, "magnetic_order": "none"}, "notes_on_the_results": {"notes": ["The valence and conduction bands overlap, by at least 0.68 eV.", "When HSE06 is made self-consistent with spin–orbit coupling, any gap is still under 0.05 eV."]}, "run_times": {"this_property": ["HSE06 single point with band energies (10 atoms, 48 k-points, bands at 1 k-point): 3.0 min on 16 vCPUs (AMD EPYC).", "HSE06+SOC single point with band energies (10 atoms, 48 k-points, bands at 1 k-point): 21 min on 32 vCPUs (AMD EPYC).", "Together these used 12 vCPU-hours."]}}